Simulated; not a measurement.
{"formula": "Ba2NdRuO6", "space_group": "C2/m", "property": "electric field gradients and quadrupole couplings", "method": {"name": "r²SCAN", "program": "our DFT code", "known_error": "In our tests on 74 crystals, none a known magnet or with a U, 83 quadrupole couplings lay typically 10% from the measured ones, but small ones can be far off, and in four salts with nearly degenerate d orbitals Fe's Mössbauer splittings were mostly 1.6 to 3 times too large."}, "notes": ["The gradients are for atoms at rest. Vzz is the tensor's principal value of largest size. A coupling is the size of eQVzz/h, for the isotope's tabulated quadrupole moment Q (Stone, IAEA, INDC(NDS)-0833, 2021). A site's number counts its element's sites in the structure's order.", "The gradients are those of the magnetic state, whose order, uneven filling of the orbitals or slight distortion can give a site a gradient or an asymmetry that the structure's symmetry forbids. Where it makes a site's atoms differ, the largest is given. An NQR line leaves out the hyperfine field of that order, which would split it.", "Any hyperfine field from the 4f moments of Nd is left out.", "The remaining notes are on the crystal's structure and ground state.", "Nd is calculated as trivalent, with its 4f electrons held in the core, so their moment and levels are left out. Its PAW file is pslibrary's, regenerated with an added f projector that was set by agreement with VASP.", "r²SCAN can choose the wrong magnetic order, or give one to a crystal that really has none."], "caution": "Some of these results are doubtful; see the notes after them.", "structure": {"cell": {"a": 10.4, "b": 5.999, "c": 6.043, "beta": 125.31}, "sites": [["Ba", "4i", 0.2487, 0, 0.7468], ["Nd", "2a", 0, 0, 0], ["Ru", "2d", 0, 0.5, 0.5], ["O", "4i", 0.2716, 0, 0.228], ["O", "8j", 0.0227, 0.2699, 0.2951]], "relaxed_in": "r²SCAN", "starting_structure": "a calculated one from the Materials Project"}, "values": {"sites": {"Ba": {"Vzz_1e21_V_per_m2": -2.38, "asymmetry": 0.69, "isotope": "137Ba", "quadrupole_coupling_size_MHz": 13.6, "highest_NQR_line_MHz": 7.32}, "Nd": {"Vzz_1e21_V_per_m2": null}, "Ru": {"Vzz_1e21_V_per_m2": 0.26, "asymmetry": 0.12, "isotope": "101Ru", "quadrupole_coupling_size_MHz": 2.9, "highest_NQR_line_MHz": 0.869}, "O1": {"Vzz_1e21_V_per_m2": 4.92, "asymmetry": 0.16, "Vzz_axis": "towards a neighbouring Ru", "isotope": "17O", "quadrupole_coupling_size_MHz": 3.05, "highest_NQR_line_MHz": 0.909}, "O2": {"Vzz_1e21_V_per_m2": 4.8, "asymmetry": 0.08, "Vzz_axis": "towards a neighbouring Ru", "isotope": "17O", "quadrupole_coupling_size_MHz": 2.97, "highest_NQR_line_MHz": 0.89}}}, "ground_state": {"method": "r²SCAN", "program": "our DFT code", "energy_above_hull_meV_per_atom": 0, "magnetic_order_without_4f_moments": "antiferromagnetic"}, "notes_on_the_results": {"notes": ["In 10²¹ V/m², Vzz comes out as −1.5 (asymmetry 0.96) at Nd. That isn't given as a value, since the 4f electrons are frozen as a round shell, which leaves out their own gradient.", "By Löwdin's projections, O1's p orbital along the axis of Vzz holds 1.55 electrons, and the two across it 1.69 each on average; O2's p orbital along the axis of Vzz holds 1.56 electrons, and the two across it 1.69 each on average. These counts move charge from anions to cations, so they compare only between sites with like neighbours, and to about 0.03 electron. In our tests an imbalance of under 0.2 electron followed the gradient poorly.", "Where the asymmetry is near 1, Vzz's sign and axis say little.", "The remaining notes are on the crystal's structure and ground state.", "Without a U, the gap in r²SCAN of a compound with moments on an open d shell can be several times too narrow.", "The ground state leaves out spin–orbit coupling, which is strong on Ru, and can change or remove the moments, and with them the order and any gap."]}, "run_times": {"this_property": ["Our DFT code, r²SCAN single point with electric field gradients (20 atoms, 120 k-points, spin-polarised): 28 s on 16 vCPUs (AMD EPYC).", "Our DFT code, r²SCAN single point (20 atoms, 120 k-points, spin-polarised): 48 s on 16 vCPUs (AMD EPYC).", "Together these used 20 vCPU-minutes."]}}